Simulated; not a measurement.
{"formula": "SrNb2O6", "space_group": "P6_3/mcm", "property": "spin–orbit splittings at the band edges", "method": {"name": "r²SCAN with spin–orbit coupling", "program": "dft", "known_error": "In our tests on 11 semiconductors with no atom heavier than tellurium, r²SCAN's split-off energies were typically 5% under the measured ones (in Carrier and Wei, arXiv:cond-mat/0403409), while its gaps are usually too narrow, and its spin splittings have had only one test against measurement (Sakano et al., arXiv:1205.3005)."}, "notes": ["The bands, and so the gap, were made self-consistent with spin–orbit coupling, with no atom moved.", "The crystal has an inversion, which with time reversal keeps every level twofold, so no band's spins are split.", "The remaining notes are on the crystal's structure and ground state.", "In a wide-gap oxide of Ti, V, Nb, Ta, Mo or W, the gap in r²SCAN is typically 0 to 15% below the measured edge of absorption, by our tests."], "structure": {"cell": {"a": 5.301, "c": 10.715}, "sites": [["Sr", "2a", 0, 0, 0.25], ["Nb", "4d", "1/3", "2/3", 0], ["O", "12k", 0.3802, 0, 0.1023]], "relaxed_in": "r²SCAN", "starting_structure": "a calculated one from the Open Quantum Materials Database"}, "values": {"r²SCAN_gap_without_the_coupling_eV": 4.16, "r²SCAN_gap_with_the_coupling_eV": 4.16, "valence_top_at": "Γ", "conduction_bottom_at": "M", "valence_spin_splitting_meV": 0, "valence_spin_splitting_coefficient_α_eV_Å": 0, "conduction_spin_splitting_meV": 0, "conduction_spin_splitting_coefficient_α_eV_Å": 0}, "measured": ["Measured on SrNb2O6 (P21/c): band gap 4.18 eV (powder, UV-vis diffuse reflectance absorption edge)."], "ground_state": {"method": "r²SCAN", "program": "dft", "energy_above_hull_meV_per_atom": 39, "magnetic_order": "none"}, "notes_on_the_results": {"notes": ["Without the coupling, neither edge is a threefold level that lies clear of the other bands, so no split-off energy is given.", "The remaining notes are on the crystal's structure and ground state.", "The crystal lies 39 meV per atom above another structure of this formula, a measured one (COD 1530911) in space group P2_1/c."]}, "run_times": {"this_property": ["r²SCAN+SOC single point with band energies (18 atoms, 75 k-points, with a search for the band edges over many further k-points): 12 s on 16 vCPUs (AMD EPYC)."]}}